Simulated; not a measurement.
{"formula": "LiCaAlF6", "space_group": "P-31c", "property": "relaxed structure and ground state", "method": {"name": "MS2", "program": "VASP 6.6.1", "in_general": "The crystal is relaxed with density functional theory in VASP, a plane-wave PAW code, using MS2, a meta-GGA functional, with spin. DFT starts from a learned potential's guess (PET-MAD or PET-OMat) where that lies near the starting structure, and from the starting structure too where the guess goes far. A few collinear magnetic orders are tried wherever a moment survives, and the relaxation keeps the starting symmetry unless such an order lowers it. All this is at 0 K, for perfectly ordered crystals, without zero-point energy, spin–orbit coupling, a Hubbard U or long-range dispersion forces. VASP gives the energies, forces and stresses, and our own optimiser moves the atoms and the cell, with the stress corrected for the finite cutoff. In our tests, runs on one structure settled in states up to 0.17 eV per atom apart, and volumes were up to 8% too small."}, "structure": {"cell": {"a": 4.991, "c": 9.678}, "sites": [["Li", "2c", "1/3", "2/3", 0.25], ["Ca", "2b", 0, 0, 0], ["Al", "2d", "2/3", "1/3", 0.25], ["F", "12i", 0.0284, 0.3758, 0.6436]], "relaxed_in": "MS2", "starting_structure": "a measured one from the Crystallography Open Database", "before_relaxation": {"space_group": "P-31c", "cell": {"a": 5.007, "c": 9.642}, "sites": [["Li", "2c", "1/3", "2/3", 0.25], ["Ca", "2b", 0, 0, 0], ["Al", "2d", "2/3", "1/3", 0.25], ["F", "12i", 0.0311, 0.3769, 0.6434]]}}, "values": {"volume_Å3_per_atom": 11.6, "density_g_per_cm3": 2.99, "formation_energy_eV_per_atom": -3.58, "band_gap_eV": 8.33, "least_direct_gap_eV": 8.37, "magnetic_order": "none"}, "measured": ["Measured at an unlisted temperature: a = 5.007 Å and c = 9.642 Å (Crystallography Reports 38, 446, 1993; COD 9012618). The relaxed volume is 0.3% smaller. In the measured cell, the relaxed fractional coordinates put every atom within 0.02 Å of its measured place."], "notes_on_the_results": {"notes": ["Relaxed LiCaAlF₆: space group P-31c, 18 atoms in the primitive cell, 11.60 Å³ per atom, 2.99 g/cm³", "Neighbours: Li has 6 F at 2.00 Å [LiF₆ octahedron, angles 77 to 96°]. Ca has 6 F at 2.28 Å [CaF₆ octahedron, angles 87 to 93°]. Al has 6 F at 1.81 Å [AlF₆ octahedron]. F has 1 Al at 1.81 Å, 1 Li at 2.00 Å and 1 Ca at 2.28 Å. The shortest Li–Al distance is 2.88 Å, Li–Ca 3.76 Å and Ca–Al 3.76 Å.", "Formation energy: −3.580 eV per atom, from bcc Li (space group Im-3m), fcc Ca (space group Fm-3m), fcc Al (space group Fm-3m) and F₂ molecules.", "Magnetism: no moments survive from a start with parallel spins.", "Band gap (MS2): 8.33 eV, indirect, from a point near k = (0.24, 0.19, 0.04) to Γ. The least direct gap is 8.37 eV, at Γ. Here k is in the reciprocal axes of the conventional cell."]}, "run_times": {"this_calculation": ["VASP, MS2 single point, 2 runs (18 atoms): 2.9 min (32 k-points, spin-polarised, light settings) and 3.7 min (108 k-points) on 4 vCPUs (Intel Xeon).", "The learned potential PET-OMat, finite-difference Hessian to precondition DFT's relaxation (18 atoms): 10 s on 4 vCPUs (AMD EPYC).", "VASP, MS2 relaxation (18 atoms, 32 k-points, 3 steps): 3.7 min on 16 vCPUs (AMD EPYC).", "VASP, MS2 single point with band energies (18 atoms, 48 k-points, bands at 77 k-points): 5.8 min on 16 vCPUs (AMD EPYC).", "Together these used 3.0 vCPU-hours."]}}